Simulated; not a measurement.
{"formula": "LiH2C5O4", "space_group": "P-1", "property": "infrared spectrum", "method": {"name": "r²SCAN, from the harmonic vibrations at Γ and the Born charges", "program": "dft", "known_error": "In our tests of r²SCAN on 200 measured infrared and Raman lines of 41 crystals, half of the frequencies were within 1.6% and nine in ten within 7%, soft ones worst, but no intensity was compared with a measurement."}, "notes": ["By symmetry, the optical modes are 36Ag, seen in Raman spectra alone; and 33Au, seen in infrared spectra alone.", "Only a few kinds of bond are examined in naming a mode's motion, so it may also stretch others.", "The lines are at their harmonic, transverse frequencies. Stability away from Γ wasn't calculated. Intensities are areas, averaged over directions and for a mole of the formula as it's written. A relative one has the largest as 100, and is null where symmetry forbids the line. Only the main shares of the kinetic energy are given.", "The remaining notes are on the crystal's structure and ground state.", "The gap in r²SCAN is typically 20 to 30% too narrow, by our tests."], "caution": "Some of these results are doubtful; see the notes after them.", "values": {"infrared_active_lines": 33, "strongest_line_cm-1": 2530, "its_intensity_km_per_mol": 1870, "total_intensity_km_per_mol": 7204, "highest_polar_longitudinal_frequency_cm-1": 3212, "lines": [{"frequency_cm-1": 75, "symmetry": "Ag", "relative_intensity": null, "raman_active": true, "kinetic_energy": "O 72%, C 25%", "motion": "turns C₁₀H₄O₈ groups"}, {"frequency_cm-1": 86, "symmetry": "Ag", "relative_intensity": null, "raman_active": true, "kinetic_energy": "O 71%, C 25%", "motion": "turns C₁₀H₄O₈ groups"}, {"frequency_cm-1": 114, "symmetry": "Au", "relative_intensity": 0, "raman_active": false, "kinetic_energy": "O 86%", "motion": "bends C₁₀H₄O₈ groups"}, {"frequency_cm-1": 121, "symmetry": "Ag", "relative_intensity": null, "raman_active": true, "kinetic_energy": "O 79%, C 17%", "motion": "turns C₁₀H₄O₈ groups"}, {"frequency_cm-1": 123, "symmetry": "Au", "relative_intensity": 0, "raman_active": false, "kinetic_energy": "O 85%", "motion": "bends C₁₀H₄O₈ groups"}, {"frequency_cm-1": 130, "symmetry": "Ag", "relative_intensity": null, "raman_active": true, "kinetic_energy": "O 84%", "motion": "bends C₁₀H₄O₈ groups"}, {"frequency_cm-1": 143, "symmetry": "Au", "relative_intensity": 0, "raman_active": false, "kinetic_energy": "C 50%, O 46%", "motion": "bends C₁₀H₄O₈ groups"}, {"frequency_cm-1": 162, "symmetry": "Au", "relative_intensity": 0, "raman_active": false, "kinetic_energy": "O 92%", "motion": "bends C₁₀H₄O₈ groups"}, {"frequency_cm-1": 171, "symmetry": "Ag", "relative_intensity": null, "raman_active": true, "kinetic_energy": "O 91%", "motion": "bends C₁₀H₄O₈ groups"}, {"frequency_cm-1": 207, "symmetry": "Ag", "relative_intensity": null, "raman_active": true, "kinetic_energy": "C 62%, O 30%", "motion": "bends C₁₀H₄O₈ groups"}, {"frequency_cm-1": 217, "symmetry": "Au", "relative_intensity": 0, "raman_active": false, "kinetic_energy": "O 74%, C 22%", "motion": "bends C₁₀H₄O₈ groups"}, {"frequency_cm-1": 266, "symmetry": "Ag", "relative_intensity": null, "raman_active": true, "kinetic_energy": "O 59%, C 32%", "motion": "bends C₁₀H₄O₈ groups"}, {"frequency_cm-1": 273, "symmetry": "Ag", "relative_intensity": null, "raman_active": true, "kinetic_energy": "O 49%, C 37%", "motion": "bends C₁₀H₄O₈ groups"}, {"frequency_cm-1": 290, "symmetry": "Ag", "relative_intensity": null, "raman_active": true, "kinetic_energy": "O 51%, C 28%, Li 20%", "motion": "bends C₁₀H₄O₈ groups"}, {"frequency_cm-1": 331, "symmetry": "Ag", "relative_intensity": null, "raman_active": true, "kinetic_energy": "O 54%, C 32%", "motion": "bends C₁₀H₄O₈ groups"}, {"frequency_cm-1": 342, "symmetry": "Au", "relative_intensity": 5, "raman_active": false, "kinetic_energy": "O 43%, Li 41%, C 15%", "motion": "bends C₁₀H₄O₈ groups"}, {"frequency_cm-1": 358, "symmetry": "Au", "relative_intensity": 4, "raman_active": false, "kinetic_energy": "O 49%, Li 37%", "motion": "bends C₁₀H₄O₈ groups"}, {"frequency_cm-1": 377, "symmetry": "Au", "relative_intensity": 3, "raman_active": false, "kinetic_energy": "O 62%, C 21%, Li 16%", "motion": "bends C₁₀H₄O₈ groups"}, {"frequency_cm-1": 404, "symmetry": "Ag", "relative_intensity": null, "raman_active": true, "kinetic_energy": "O 52%, Li 27%, C 20%", "motion": "bends C₁₀H₄O₈ groups"}, {"frequency_cm-1": 409, "symmetry": "Ag", "relative_intensity": null, "raman_active": true, "kinetic_energy": "Li 55%, O 33%"}, {"frequency_cm-1": 418, "symmetry": "Au", "relative_intensity": 10, "raman_active": false, "kinetic_energy": "Li 45%, C 29%, O 19%"}, {"frequency_cm-1": 423, "symmetry": "Ag", "relative_intensity": null, "raman_active": true, "kinetic_energy": "Li 57%, O 23%, C 18%"}, {"frequency_cm-1": 434, "symmetry": "Au", "relative_intensity": 6, "raman_active": false, "kinetic_energy": "C 47%, Li 33%", "motion": "bends C₁₀H₄O₈ groups"}, {"frequency_cm-1": 463, "symmetry": "Au", "relative_intensity": 5, "raman_active": false, "kinetic_energy": "Li 40%, C 37%, O 21%", "motion": "bends C₁₀H₄O₈ groups"}, {"frequency_cm-1": 502, "symmetry": "Au", "relative_intensity": 10, "raman_active": false, "kinetic_energy": "Li 34%, C 33%, O 29%", "motion": "bends C₁₀H₄O₈ groups"}, {"frequency_cm-1": 510, "symmetry": "Ag", "relative_intensity": null, "raman_active": true, "kinetic_energy": "Li 70%"}, {"frequency_cm-1": 533, "symmetry": "Ag", "relative_intensity": null, "raman_active": true, "kinetic_energy": "O 49%, C 25%, Li 24%", "motion": "bends C₁₀H₄O₈ groups"}, {"frequency_cm-1": 536, "symmetry": "Au", "relative_intensity": 8, "raman_active": false, "kinetic_energy": "O 40%, C 34%, Li 25%", "motion": "bends C₁₀H₄O₈ groups"}, {"frequency_cm-1": 604, "symmetry": "Au", "relative_intensity": 6, "raman_active": false, "kinetic_energy": "C 48%, O 43%", "motion": "bends C₁₀H₄O₈ groups"}, {"frequency_cm-1": 616, "symmetry": "Ag", "relative_intensity": null, "raman_active": true, "kinetic_energy": "C 65%, O 25%", "motion": "bends C₁₀H₄O₈ groups"}, {"frequency_cm-1": 642, "symmetry": "Au", "relative_intensity": 0, "raman_active": false, "kinetic_energy": "C 58%, O 38%", "motion": "bends C₁₀H₄O₈ groups"}, {"frequency_cm-1": 683, "symmetry": "Ag", "relative_intensity": null, "raman_active": true, "kinetic_energy": "C 75%, O 19%", "motion": "bends C₁₀H₄O₈ groups"}, {"frequency_cm-1": 716, "symmetry": "Ag", "relative_intensity": null, "raman_active": true, "kinetic_energy": "C 53%, O 43%", "motion": "bends C₁₀H₄O₈ groups"}, {"frequency_cm-1": 755, "symmetry": "Au", "relative_intensity": 3, "raman_active": false, "kinetic_energy": "C 69%, O 23%", "motion": "bends C₁₀H₄O₈ groups"}, {"frequency_cm-1": 757, "symmetry": "Ag", "relative_intensity": null, "raman_active": true, "kinetic_energy": "C 73%, O 18%", "motion": "bends C₁₀H₄O₈ groups"}, {"frequency_cm-1": 794, "symmetry": "Au", "relative_intensity": 1, "raman_active": false, "kinetic_energy": "C 49%, O 47%", "motion": "bends C₁₀H₄O₈ groups"}, {"frequency_cm-1": 800, "symmetry": "Ag", "relative_intensity": null, "raman_active": true, "kinetic_energy": "C 85%", "motion": "bends C₁₀H₄O₈ groups"}, {"frequency_cm-1": 825, "symmetry": "Ag", "relative_intensity": null, "raman_active": true, "kinetic_energy": "C 72%, O 19%", "motion": "bends C₁₀H₄O₈ groups"}, {"frequency_cm-1": 831, "symmetry": "Au", "relative_intensity": 0, "raman_active": false, "kinetic_energy": "C 90%", "motion": "bends C₁₀H₄O₈ groups"}, {"frequency_cm-1": 843, "symmetry": "Ag", "relative_intensity": null, "raman_active": true, "kinetic_energy": "O 52%, C 45%", "motion": "bends C₁₀H₄O₈ groups"}, {"frequency_cm-1": 866, "symmetry": "Au", "relative_intensity": 4, "raman_active": false, "kinetic_energy": "O 60%, C 36%"}, {"frequency_cm-1": 972, "symmetry": "Ag", "relative_intensity": null, "raman_active": true, "kinetic_energy": "H 60%, C 36%", "motion": "bends C₁₀H₄O₈ groups"}, {"frequency_cm-1": 983, "symmetry": "Au", "relative_intensity": 0, "raman_active": false, "kinetic_energy": "H 67%, C 32%", "motion": "bends C₁₀H₄O₈ groups"}, {"frequency_cm-1": 995, "symmetry": "Ag", "relative_intensity": null, "raman_active": true, "kinetic_energy": "C 60%, O 32%", "motion": "stretches C–C"}, {"frequency_cm-1": 1064, "symmetry": "Au", "relative_intensity": 14, "raman_active": false, "kinetic_energy": "H 94%", "motion": "bends C₁₀H₄O₈ groups"}, {"frequency_cm-1": 1076, "symmetry": "Ag", "relative_intensity": null, "raman_active": true, "kinetic_energy": "H 95%", "motion": "bends C₁₀H₄O₈ groups"}, {"frequency_cm-1": 1145, "symmetry": "Au", "relative_intensity": 0, "raman_active": false, "kinetic_energy": "C 78%, O 17%", "motion": "stretches C–C"}, {"frequency_cm-1": 1177, "symmetry": "Au", "relative_intensity": 0, "raman_active": false, "kinetic_energy": "H 58%, C 34%", "motion": "bends C₁₀H₄O₈ groups"}, {"frequency_cm-1": 1182, "symmetry": "Ag", "relative_intensity": null, "raman_active": true, "kinetic_energy": "C 80%, O 18%", "motion": "stretches C–C"}, {"frequency_cm-1": 1284, "symmetry": "Ag", "relative_intensity": null, "raman_active": true, "kinetic_energy": "H 78%, C 21%", "motion": "bends C₁₀H₄O₈ groups"}, {"frequency_cm-1": 1291, "symmetry": "Au", "relative_intensity": 8, "raman_active": false, "kinetic_energy": "C 70%, O 26%", "motion": "stretches C–O"}, {"frequency_cm-1": 1340, "symmetry": "Ag", "relative_intensity": null, "raman_active": true, "kinetic_energy": "C 65%, O 29%", "motion": "stretches C–O"}, {"frequency_cm-1": 1353, "symmetry": "Au", "relative_intensity": 6, "raman_active": false, "kinetic_energy": "C 98%", "motion": "stretches C–C antisymmetrically"}, {"frequency_cm-1": 1370, "symmetry": "Au", "relative_intensity": 31, "raman_active": false, "kinetic_energy": "C 69%, O 25%"}, {"frequency_cm-1": 1406, "symmetry": "Au", "relative_intensity": 10, "raman_active": false, "kinetic_energy": "C 79%, O 19%"}, {"frequency_cm-1": 1419, "symmetry": "Ag", "relative_intensity": null, "raman_active": true, "kinetic_energy": "C 61%, O 31%", "motion": "stretches C–O symmetrically"}, {"frequency_cm-1": 1497, "symmetry": "Au", "relative_intensity": 0, "raman_active": false, "kinetic_energy": "C 69%, H 31%", "motion": "stretches C–C antisymmetrically"}, {"frequency_cm-1": 1523, "symmetry": "Au", "relative_intensity": 36, "raman_active": false, "kinetic_energy": "H 67%, O 17%, C 16%", "motion": "bends C₁₀H₄O₈ groups"}, {"frequency_cm-1": 1535, "symmetry": "Ag", "relative_intensity": null, "raman_active": true, "kinetic_energy": "H 55%, C 28%, O 18%", "motion": "bends C₁₀H₄O₈ groups"}, {"frequency_cm-1": 1548, "symmetry": "Ag", "relative_intensity": null, "raman_active": true, "kinetic_energy": "C 82%", "motion": "stretches C–C antisymmetrically"}, {"frequency_cm-1": 1594, "symmetry": "Ag", "relative_intensity": null, "raman_active": true, "kinetic_energy": "C 75%, O 22%", "motion": "stretches C–O antisymmetrically"}, {"frequency_cm-1": 1596, "symmetry": "Au", "relative_intensity": 84, "raman_active": false, "kinetic_energy": "C 70%, O 28%", "motion": "stretches C–O antisymmetrically"}, {"frequency_cm-1": 1634, "symmetry": "Ag", "relative_intensity": null, "raman_active": true, "kinetic_energy": "C 87%", "motion": "stretches C–C antisymmetrically"}, {"frequency_cm-1": 1714, "symmetry": "Au", "relative_intensity": 26, "raman_active": false, "kinetic_energy": "C 60%, O 25%", "motion": "stretches C–O"}, {"frequency_cm-1": 1734, "symmetry": "Ag", "relative_intensity": null, "raman_active": true, "kinetic_energy": "C 63%, O 25%", "motion": "stretches C–O"}, {"frequency_cm-1": 2516, "symmetry": "Ag", "relative_intensity": null, "raman_active": true, "kinetic_energy": "H 90%", "motion": "stretches O–H"}, {"frequency_cm-1": 2530, "symmetry": "Au", "relative_intensity": 100, "raman_active": false, "kinetic_energy": "H 90%", "motion": "stretches O–H"}, {"frequency_cm-1": 3211, "symmetry": "Au", "relative_intensity": 0, "raman_active": false, "kinetic_energy": "H 92%", "motion": "stretches C–H"}, {"frequency_cm-1": 3212, "symmetry": "Ag", "relative_intensity": null, "raman_active": true, "kinetic_energy": "H 92%", "motion": "stretches C–H"}]}, "structure": {"cell": {"a": 5.067, "b": 7.146, "c": 7.271, "alpha": 83.01, "beta": 75.9, "gamma": 81.79}, "sites": [["Li", "2i", 0.2494, 0.0308, 0.387], ["H", "2i", 0.1775, 0.1654, 0.0439], ["H", "2i", 0.3523, 0.4382, 0.3339], ["C", "2i", 0.0985, 0.3135, 0.0262], ["C", "2i", 0.1472, 0.6208, 0.8538], ["C", "2i", 0.2501, 0.4278, 0.8815], ["C", "2i", 0.2762, 0.7684, 0.7056], ["C", "2i", 0.4934, 0.6768, 0.2317], ["O", "2i", 0.1217, 0.8976, 0.6405], ["O", "2i", 0.2997, 0.5827, 0.3378], ["O", "2i", 0.4643, 0.2412, 0.3427], ["O", "2i", 0.467, 0.8507, 0.2205]], "relaxed_in": "r²SCAN", "starting_structure": "a measured one from the Crystallography Open Database"}, "ground_state": {"method": "r²SCAN", "program": "dft", "energy_above_hull_meV_per_atom": 135, "magnetic_order": "none"}, "notes_on_the_results": {"notes": ["The second strongest line, at 1596 cm⁻¹, is 84% as strong as the strongest, so a small error could make them change places.", "The Born charges, as means over directions and each element's atoms, are 1.26 for Li, 0.46 for H, 0.64 for C and −1.34 for O. A line's dipole needn't follow from the mean Born charges, since their principal values run from 0.12 to 1.53 for H, from −0.69 to 2.64 for C and from −2.51 to −0.52 for O.", "A proton lies in a short hydrogen bond, which harmonic vibrations describe poorly."]}, "run_times": {"this_property": ["r²SCAN DFPT Γ-point phonons, permittivity and Born charges with their ground state (24 atoms, 40 k-points, further k-points of its own for the field's response): 41 s on 16 vCPUs (AMD EPYC)."]}}